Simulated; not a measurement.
{"formula": "TiBr2Cl", "space_group": "Amm2", "property": "relaxed structure and formation energy", "method": {"name": "r²SCAN+U+rVV10 (U = 1.4 eV on Ti)", "program": "dft", "known_error": "On oxides and halides with a U in our tests, it missed measured formation enthalpies by 0.03 eV per atom and volumes by 2% on average. Its competing phases and elements may have used any of our builds. Put on one zero, their energies agreed within 0.13 meV per atom in nine of ten, but about one magnetic run in fifty ended in another state."}, "notes": ["A learned potential took the relaxation's first steps, and DFT finished it. No distortion of lower symmetry was looked for, except any that an order of spins or orbitals brings, so the crystal may be unstable against one.", "The hull is built from a list of measured and predicted phases of these elements, in the same method. Most of those were relaxed by a learned potential and then loosely by DFT, which in a few left the potential's cell as it was.", "The energies of the metals with a U, and of O₂, F₂ and Cl₂, each have a shift that is fitted to measured formation enthalpies.", "A label such as Br1 counts that element's sites, in the structure's order.", "The formation energy is relative to Ti's fitted energy, solid Br₂ and Cl₂'s fitted energy.", "Our list of phases has no other structure of this formula, so none was compared.", "Its gap is called direct or indirect in the zone of the magnetic cell, which is twice as large as the crystal's primitive cell and folds its bands.", "In our tests on five chlorides and bromides, the gap in r²SCAN with a U was up to 1.5 eV too narrow.", "r²SCAN+U+rVV10 can choose the wrong magnetic order, or give one to a crystal that really has none.", "A U can give moments to a compound with one d electron that really has none, as it does the metal SrVO₃, and VO₂, whose ions really pair."], "caution": "Some of these results are doubtful; see the notes after them.", "values": {"formation_energy_eV_per_atom": -1.561, "energy_above_hull_meV_per_atom": 27, "band_gap_eV": 1.57, "gap_is_direct": true, "least_direct_gap_eV": 1.57, "density_g_per_cm3": 3.64, "volume_Å3_per_atom": 27.71, "magnetic_order": "antiferromagnetic", "kind_of_order_is_decided_in_this_method": true, "net_moment_μB_per_formula_unit": 0.0, "dimensions_of_bonding": 1, "is_polar": true, "nearest_neighbours_Å": {"Ti–Cl": 2.44, "Ti–Br": 2.58}, "neighbours": {"Ti": "2 Cl at 2.44 Å, 4 Br (3 at 2.58 and 1 at 2.59 Å) and 2 Ti at 3.00 and 3.08 Å [TiCl₂Br₄ octahedron, angles 86 to 93°]", "Br1": "2 Ti at 2.59 Å (73° apart)", "Br2": "2 Ti at 2.58 Å (71° apart)", "Br3": "2 Ti at 2.58 Å (73° apart)", "Cl": "2 Ti at 2.44 Å (76° apart)"}, "lowest_mixture_of_other_formulas": [{"formula": "TiBr3", "space_group": "P-1", "share_of_atoms": 0.667, "formation_energy_eV_per_atom": -1.432, "structure_is_from": "the Materials Project"}, {"formula": "TiCl3", "space_group": "P-1", "share_of_atoms": 0.333, "formation_energy_eV_per_atom": -1.898, "structure_is_from": "the Materials Project"}], "energy_above_that_mixture_meV_per_atom": 27}, "structure": {"cell": {"a": 6.075, "b": 11.164, "c": 6.537}, "sites": [["Ti", "4c", 0.2534, 0, 0], ["Br", "2a", 0, 0, 0.3179], ["Br", "2b", 0.5, 0, 0.6785], ["Br", "4d", 0, 0.1615, 0.8455], ["Cl", "4e", 0.5, 0.1494, 0.1456]], "relaxed_in": "r²SCAN+U+rVV10 (U = 1.4 eV on Ti)", "before_relaxation": {"source": "a calculated one from the Open Quantum Materials Database", "space_group": "Amm2", "cell": {"a": 5.885, "b": 11.864, "c": 6.945}, "sites": [["Ti", "4c", 0.2682, 0, 0], ["Br", "2a", 0, 0, 0.2967], ["Br", "2b", 0.5, 0, 0.6925], ["Br", "4d", 0, 0.1518, 0.8591], ["Cl", "4e", 0.5, 0.142, 0.1463]]}}, "notes_on_the_results": {"notes": ["Through its 4 Br and 2 Cl, Ti shares faces with 2 Ti.", "The strongest bonds, judged by their lengths, form chains, and the shortest contact between those is Br–Br at 3.78 Å.", "Occupations of the d shells' natural orbitals, out of 1 for each spin, with U = 1.4 eV on Ti: Ti, majority 0.95, 0.28, 0.27, 0.11, 0.10 and minority 0.25, 0.24, 0.12, 0.09 × 2.", "The electrons with a U may settle in several states, and this is the lowest that a search found in this cell."]}, "run_times": {"relaxation_and_ground_state": ["The learned potential PET-MAD, first guess at the structure, which DFT may not use (8 atoms): 22 s on 4 vCPUs (AMD EPYC).", "r²SCAN+U+rVV10 single point, 12 runs (spin-polarised): from 34 s (16 atoms, 18 k-points, light settings) to 5.0 min (8 atoms, 48 k-points) on 4 vCPUs (Intel Xeon), summing to 14 min.", "r²SCAN+U+rVV10 single point (16 atoms, 48 k-points, spin-polarised, light settings): 15 s on 16 vCPUs (Intel Xeon).", "r²SCAN+U+rVV10 search for the lowest filling of the orbitals, 5 runs (spin-polarised, light settings): from 37 s (16 atoms, 8 k-points) to 9.3 min (8 atoms, 3×3×3 k-mesh) on 4 vCPUs (Intel Xeon), summing to 22 min.", "r²SCAN+U+rVV10 relaxation (8 atoms, 96 k-points, spin-polarised, 10 steps): 2.6 min on 16 vCPUs (Intel Xeon).", "r²SCAN+U+rVV10 single point, 23 runs: from 6 s (8 atoms, 36 k-points, light settings) to 38 s (8 atoms, 48 k-points, spin-polarised) on 4 vCPUs (Intel Xeon), summing to 7.1 min.", "r²SCAN+U+rVV10 single point, 7 runs (spin-polarised, light settings): from 6 s (32 atoms, 12 k-points) to 15 s (32 atoms, 16 k-points) on 16 vCPUs, summing to 67 s.", "r²SCAN+U+rVV10 relaxation, 21 runs: from 6 s (16 atoms, 24 k-points, spin-polarised, 2 steps) to 5.6 min (32 atoms, 80 k-points, spin-polarised, 8 steps) on 16 vCPUs, summing to 17 min.", "r²SCAN+U+rVV10 single point with band energies, 2 runs (16 atoms, 90 k-points, spin-polarised): 11 s (bands at 17 k-points) and 41 s (bands at 73 k-points) on 16 vCPUs.", "Together these used 8.8 vCPU-hours."]}}